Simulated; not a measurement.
{"formula": "K2NaCaBr5", "space_group": "Cmc2_1", "property": "relaxed structure and formation energy", "method": {"name": "r²SCAN+rVV10", "program": "dft"}, "notes": ["A learned potential took the relaxation's first steps, and DFT finished it. No distortion of lower symmetry was looked for, except any that an order of spins or orbitals brings, so the crystal may be unstable against one.", "The hull is built from a list of measured and predicted phases of these elements, in the same method. Most of those were relaxed by a learned potential and then loosely by DFT, which in a few left the potential's cell as it was.", "A label such as K1 counts that element's sites, in the structure's order.", "The formation energy is relative to bcc K, bcc Na, fcc Ca and solid Br₂.", "Our list of phases has no other structure of this formula, so none was compared.", "The gap of a halide in r²SCAN+rVV10 is typically 25 to 35% too narrow, by our tests."], "structure": {"cell": {"a": 4.36, "b": 18.463, "c": 14.3}, "sites": [["K", "4a", 0, 0.0927, 0], ["K", "4a", 0, 0.1331, 0.369], ["Na", "4a", 0, 0.4643, 0.2146], ["Ca", "4a", 0, 0.2197, 0.646], ["Br", "4a", 0, 0.0692, 0.6042], ["Br", "4a", 0, 0.2685, 1.0071], ["Br", "4a", 0, 0.3026, 0.2787], ["Br", "4a", 0, 0.3732, 0.674], ["Br", "4a", 0, 0.4956, 0.8974]], "relaxed_in": "r²SCAN+rVV10", "before_relaxation": {"source": "a calculated one from the Alexandria database", "space_group": "Cmc2_1", "cell": {"a": 4.429, "b": 18.776, "c": 15.072}, "sites": [["K", "4a", 0, 0.0854, 0], ["K", "4a", 0, 0.1339, 0.3581], ["Na", "4a", 0, 0.4571, 0.2082], ["Ca", "4a", 0, 0.2258, 0.6297], ["Br", "4a", 0, 0.0743, 0.5973], ["Br", "4a", 0, 0.2623, 0.9966], ["Br", "4a", 0, 0.2959, 0.2554], ["Br", "4a", 0, 0.3773, 0.6632], ["Br", "4a", 0, 0.4973, 0.8845]]}}, "values": {"formation_energy_eV_per_atom": -2.032, "energy_above_hull_meV_per_atom": 33, "cohesive_energy_eV_per_atom": 3.43, "band_gap_eV": 4.83, "gap_is_direct": false, "least_direct_gap_eV": 4.84, "density_g_per_cm3": 3.12, "volume_Å3_per_atom": 31.97, "magnetic_order": "none", "dimensions_of_bonding": 3, "is_polar": true, "nearest_neighbours_Å": {"Na–Br": 2.72, "Ca–Br": 2.84, "K–Br": 3.18}, "neighbours": {"K1": "6 Br at 3.18 to 3.37 Å", "K2": "8 Br at 3.25 to 3.56 Å", "Na": "5 Br at 2.72 to 3.12 Å [distorted NaBr₅ trigonal bipyramid]", "Ca": "6 Br at 2.84 to 2.96 Å [CaBr₆ octahedron, angles 84 to 97°]", "Br1": "2 Na at 2.76 Å, 1 Ca at 2.84 Å and 2 K at 3.34 and 3.56 Å", "Br2": "2 Ca at 2.96 Å and 3 K (1 at 3.25 and 2 at 3.46 Å)", "Br3": "2 Ca at 2.92 Å, 1 Na at 3.12 Å and 1 K at 3.39 Å", "Br4": "1 Ca at 2.86 Å, 1 Na at 3.06 Å and 4 K (2 at 3.37 and 2 at 3.54 Å)", "Br5": "1 Na at 2.72 Å and 4 K (2 at 3.18 and 2 at 3.25 Å)"}, "lowest_mixture_of_other_formulas": [{"formula": "KCaBr3", "space_group": "Cmcm", "share_of_atoms": 0.556, "formation_energy_eV_per_atom": -2.205, "structure_is_from": "the Materials Project"}, {"formula": "KBr", "space_group": "Fm-3m", "share_of_atoms": 0.222, "formation_energy_eV_per_atom": -1.979, "structure_is_from": "the Materials Project"}, {"formula": "NaBr", "space_group": "Fm-3m", "share_of_atoms": 0.222, "formation_energy_eV_per_atom": -1.8, "structure_is_from": "the Materials Project"}], "energy_above_that_mixture_meV_per_atom": 33}, "notes_on_the_results": {"notes": ["Through its 5 Br, Na shares edges with 2 Ca, and corners with 2 Na (Na–Br–Na 104°) and 1 Ca. Through its 6 Br, Ca shares edges with 2 Na and 2 Ca, and a corner with 1 Na. That count leaves out K.", "No moments survive from a start with parallel spins.", "The band gap is indirect, from a point near k = (0.09, 0.03, 0) to Γ. At their nearest, the two edges' k-points lie 0.14 Å⁻¹ apart. The least direct gap lies at Γ. Here k is in the reciprocal axes of the conventional cell."], "on_the_method": {"known_error": "On compounds with a large volume per atom in our tests, it missed measured formation enthalpies by 0.06 eV per atom and volumes by 1.7% on average. Its competing phases and elements may have used any of our builds. Put on one zero, their energies agreed within 0.13 meV per atom in nine of ten, but about one magnetic run in fifty ended in another state."}}, "run_times": {"relaxation_and_ground_state": ["The learned potential PET-MAD, first guess at the structure, which DFT may not use (18 atoms): 12 s on 4 vCPUs (AMD EPYC).", "r²SCAN+rVV10 single point (18 atoms, 20 k-points, spin-polarised): 36 s on 4 vCPUs (Intel Xeon).", "r²SCAN+rVV10 single point (18 atoms, 80 k-points): 10 s on 16 vCPUs (Intel Xeon).", "r²SCAN+rVV10 relaxation (18 atoms, 20 k-points, 6 steps): 20 s on 16 vCPUs (Intel Xeon).", "r²SCAN+rVV10 single point with band energies, 3 runs (18 atoms, 20 k-points): from 9 s (bands at 19 k-points) to 38 s (bands at 54 k-points) on 16 vCPUs (Intel Xeon), summing to 71 s.", "Together these used 30 vCPU-minutes."]}}